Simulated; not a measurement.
{"formula": "Ba8IrPdPt2", "space_group": "Cmmm", "property": "orbital make-up of the electronic states", "method": {"name": "r²SCAN, with Löwdin's projections of the states", "program": "our DFT code", "known_error": "In our tests on 61 crystals, our DFT code and VASP agreed within 0.05 eV on a centre and 1 point on a share nine times in ten, but another choice of orbitals often changes a share by 10 to 60% of itself, and typically moves a centre by 0.1 eV, or by 0.3 for an early metal's d and 0.7 for a metal's p."}, "notes": ["Our DFT code projects the states on free atoms' orbitals, made orthogonal by Löwdin's method, and our own script averages over energy, so counts and shares are approximate.", "A shell's centre is the mean energy of the middle 80% of its filled states, over all its element's atoms, and its marks are the means around their 10% and 90% points. Its count includes its share of the bonds, so a formally empty shell has one too.", "Energies are from the Fermi level, and states are counted down to −12 eV, or −17 for Ba 5p. A shell may have gaps between its marks, so its centre is a mean and needn't be a level. Weight in a distant band can pull a mark far out, and the centre too.", "Densities of states are of both spins, and are converged to about 5%, except beside narrow peaks and in dips. Those at the Fermi level are averaged over about 0.1 eV, so beside a steep edge they take in its tail.", "The rest of the states lies in shells that aren't named, such as most elements' outer s, or in no orbital, as between the atoms. Most metals' empty p shells aren't projected on, so their neighbours' counts and shares take in part of that weight.", "The empty d shell of Ba is projected on for the shares, and not for the counts.", "The d shell of Ba is wide enough to take in part of the neighbours' states, so its weight at the Fermi level can be too high.", "These states are calculated without spin–orbit coupling, which would split Ba 5p, Ir 5d and Pt 5d."], "values": {"filled_shells": {"Ba 5p": {"electrons_per_atom": 6.0, "centre_eV": -13.9, "lower_mark_eV": -14.2, "upper_mark_eV": -13.7}, "Ir 5d": {"electrons_per_atom": 8.9, "centre_eV": -1.57, "lower_mark_eV": -1.8, "upper_mark_eV": -1.3}, "Pd 4d": {"electrons_per_atom": 9.7, "centre_eV": -2.61, "lower_mark_eV": -2.9, "upper_mark_eV": -2.5}, "Pt 5d": {"electrons_per_atom": 9.5, "centre_eV": -2.73, "lower_mark_eV": -3.0, "upper_mark_eV": -2.5}}, "states_at_the_fermi_level_per_eV_per_atom": 0.41, "mean_states_per_eV_per_atom_in_ranges_from_the_fermi_level": {"−1.5 to 0 eV": 0.62, "−0.3 to 0 eV": 0.78, "0 to 0.3 eV": 0.32, "0 to 1.5 eV": 0.91}, "shares_at_the_fermi_level_percent": {"Ba 5d": 61, "Ir 5d": 2, "Pt 5d": 1, "Pd 4d": 1, "the rest": 35}, "states_at_the_fermi_level_per_eV_per_atom_of_its_element": {"Ba 5d": 0.38, "Ir 5d": 0.088, "Pd 4d": 0.026, "Pt 5d": 0.032}}, "structure": {"cell": {"a": 10.567, "b": 10.579, "c": 9.262}, "sites": [["Ba", "4g", 0.2933, 0, 0], ["Ba", "4h", 0.3035, 0, 0.5], ["Ba", "8n", 0, 0.1984, 0.2407], ["Ir", "2a", 0, 0, 0], ["Pd", "2d", 0, 0, 0.5], ["Pt", "4l", 0, 0.5, 0.2486]], "relaxed_in": "r²SCAN", "starting_structure": "a calculated one from the Alexandria database"}, "ground_state": {"method": "r²SCAN", "program": "our DFT code", "energy_above_hull_meV_per_atom": 18, "magnetic_order": "none"}, "notes_on_the_results": {"notes": ["Within 1.5 eV of the Fermi level the density of states, per eV and atom and averaged over about 0.1 eV, is highest (2.05) at +1.40 eV. Unaveraged, it is under 0.002, as in a gap or a very light band, from about −1.21 to −0.76 eV.", "The remaining notes are on the crystal's structure and ground state.", "The crystal's relaxation began in space group P2/m with 12 atoms in the primitive cell, and ended within 0.03 Å of the higher symmetry of space group Cmmm."]}, "run_times": {"this_property": ["Our DFT code, r²SCAN single point with density of states, 2 runs (12 atoms, 100 k-points, 567-point k-mesh for the density of states): 68 to 72 s each on 16 vCPUs (AMD EPYC).", "Of these, the runs added for the analysis of the shells (methods run: r²SCAN) used 18 vCPU-minutes.", "Of these, the runs added for the analysis of the Fermi level (methods run: r²SCAN) used 19 vCPU-minutes.", "A calculation may also rest on runs that weren't added for it."]}}